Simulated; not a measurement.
{"material": "amorphous Ti₀.₉Al₀.₁O₁.₉₅ on GaN", "family": "amorphous insulators on GaN and silicon carbide", "design": {"channel": "GaN", "host": "Ti", "guest": "Al", "share": 0.1, "nitrogen": 0}, "what": "one periodic stack of amorphous Ti₀.₉Al₀.₁O₁.₉₅ and GaN(0001), with two interfaces", "formula": "Al4Ga120Ti34H18N120O83", "method": "Quenched from the melt with the learned potential PET-MAD, and partly relaxed in r²SCAN with the channel's inner planes held. The barriers use this stack's line-up, HSE06 edges for the channel, and dielectric-dependent PBE0 edges for the vibrating glass. The channel is two mirrored halves, whose backs are capped with hydrogen and face each other across a gap.", "check_against_measurements": {"summary": "Barriers for holes were compared with 18 photoemission values from three groups, mostly of simple oxides on GaN. A change of insulator within one group's values was 0.63 eV off, against 1.03 eV for predicting no change, but among the metal oxides alone it was hardly better than predicting no change. Barriers for electrons failed the same check (1.6 eV off, no better than no change), and oxynitrides, the interface's own dipole and the other properties are unchecked.", "properties": {"barrier for holes": {"bar": "missed, with an error in a change of 0.63 eV, where 0.5 was allowed and predicting no change gives 1.03", "least_change_taken_as_resolved": "0.65 eV"}}, "failed": {"barrier for electrons": "an error in a change of 1.63 eV, against a bar of 0.50 and 1.60 for predicting no change"}}, "known_limit": "Against 12 measured cases on GaN and SiC, ten of this method's conduction edges were within about 0.8 eV, as often high as low. MgO's was about 3 eV too low, and that of an oxide of Al and Ti 1.5 eV too high. So a change in the barrier for electrons between insulators was no better than predicting none.", "caveats": ["By our own rule, a cell is partly crystallised if its cations' strongest Bragg peak is over half a perfect crystal's. Glassy ones have 0.15 to 0.4 of it, and some lie between.", "The hybrid's gaps of these glasses can miss those of real films by about 2 eV either way. Silica's is 9.9 eV against a measured 8.9 (Afanas'ev and Stesmans, 2000), and MgO's barriers on GaN are 2.3 eV for holes and 0.1 for electrons, against a measured 1.2 and 2.8 (Supardan and colleagues, 2019)."], "why_null": "On GaN, this method put the conduction edge about 3 eV too low for MgO, and 1.5 eV too high for an oxide of Al and Ti, so it gives no barrier for electrons for insulators like those.", "against_photoemission": "This very pair wasn't compared. In the check's TiO₂ on GaN, the insulator's conduction edge over the channel's valence edge is 0.53 eV above one group's measured value, and the barrier for holes is 0.34 eV above one group's measured value. This design may miss by another amount.", "quench_ps": 13.8, "partly_crystallised": false, "strongest_bragg_peak_of_the_cations": 0.284, "barriers_ev": {"electrons": null, "holes": 0.822}, "r2scan_gap_at_one_k_point_ev": 2.352, "largest_force_left_ev_angstrom": 0.107, "structure_from_learned_potential": {"lattice_angstrom": [[9.567, 5.524, 0.0], [-9.567, 5.524, 0.0], [0.0, 0.0, 46.24]], "sites_fractional": [["Ga", 0.9967, 0.498, 0.6041], ["Ga", 0.1615, 0.8338, 0.6045], ["Ga", 0.9942, 0.9952, 0.6071], ["Ga", 0.1669, 0.3361, 0.6083], ["Ga", 0.3302, 0.6677, 0.6033], ["Ga", 0.3234, 0.1606, 0.6099], ["Ga", 0.4923, 0.4983, 0.6053], ["Ga", 0.6588, 0.829, 0.6079], ["Ga", 0.4959, 0.0021, 0.6062], ["Ga", 0.6691, 0.3327, 0.608], ["Ga", 0.8263, 0.6644, 0.6055], ["Ga", 0.8377, 0.1674, 0.6085], ["N", 0.1617, 0.6666, 0.5913], ["N", 0.3287, 0.0012, 0.5925], ["N", 0.1612, 0.1666, 0.5941], ["N", 0.3263, 0.4985, 0.5914], ["N", 0.4992, 0.8368, 0.5925], ["N", 0.496, 0.3282, 0.5957], ["N", 0.6598, 0.6657, 0.592], ["N", 0.827, 0.9955, 0.5944], ["N", 0.6695, 0.1661, 0.5938], ["N", 0.8303, 0.4997, 0.5922], ["N", 0.993, 0.8298, 0.5919], ["N", 0.0003, 0.3326, 0.5928], ["Ga", 0.1658, 0.6668, 0.5497], ["Ga", 0.3329, 0.0008, 0.5506], ["Ga", 0.1663, 0.1669, 0.5515], ["Ga", 0.3317, 0.499, 0.5499], ["Ga", 0.501, 0.8345, 0.5504], ["Ga", 0.4994, 0.3317, 0.5518], ["Ga", 0.6658, 0.6672, 0.5503], ["Ga", 0.8323, 0.9993, 0.5515], ["Ga", 0.668, 0.1668, 0.5513], ["Ga", 0.8326, 0.5, 0.5503], ["Ga", 0.9988, 0.8329, 0.5502], ["Ga", 0.0005, 0.3326, 0.5507], ["N", 0.0, 0.5, 0.5368], ["N", 0.1667, 0.8333, 0.5368], ["N", 0.0, 0.0, 0.5368], ["N", 0.1667, 0.3333, 0.5368], ["N", 0.3333, 0.6667, 0.5368], ["N", 0.3333, 0.1667, 0.5368], ["N", 0.5, 0.5, 0.5368], ["N", 0.6667, 0.8333, 0.5368], ["N", 0.5, 0.0, 0.5368], ["N", 0.6667, 0.3333, 0.5368], ["N", 0.8333, 0.6667, 0.5368], ["N", 0.8333, 0.1667, 0.5368], ["Ga", 0.0, 0.5, 0.4944], ["Ga", 0.1667, 0.8333, 0.4944], ["Ga", 0.0, 0.0, 0.4944], ["Ga", 0.1667, 0.3333, 0.4944], ["Ga", 0.3333, 0.6667, 0.4944], ["Ga", 0.3333, 0.1667, 0.4944], ["Ga", 0.5, 0.5, 0.4944], ["Ga", 0.6667, 0.8333, 0.4944], ["Ga", 0.5, 0.0, 0.4944], ["Ga", 0.6667, 0.3333, 0.4944], ["Ga", 0.8333, 0.6667, 0.4944], ["Ga", 0.8333, 0.1667, 0.4944], ["N", 0.1667, 0.6667, 0.4806], ["N", 0.3333, 1.0, 0.4806], ["N", 0.1667, 0.1667, 0.4806], ["N", 0.3333, 0.5, 0.4806], ["N", 0.5, 0.8333, 0.4806], ["N", 0.5, 0.3333, 0.4806], ["N", 0.6667, 0.6667, 0.4806], ["N", 0.8333, 1.0, 0.4806], ["N", 0.6667, 0.1667, 0.4806], ["N", 0.8333, 0.5, 0.4806], ["N", 0.0, 0.8333, 0.4806], ["N", 1.0, 0.3333, 0.4806], ["Ga", 0.1667, 0.6667, 0.4383], ["Ga", 0.3333, 1.0, 0.4383], ["Ga", 0.1667, 0.1667, 0.4383], ["Ga", 0.3333, 0.5, 0.4383], ["Ga", 0.5, 0.8333, 0.4383], ["Ga", 0.5, 0.3333, 0.4383], ["Ga", 0.6667, 0.6667, 0.4383], ["Ga", 0.8333, 1.0, 0.4383], ["Ga", 0.6667, 0.1667, 0.4383], ["Ga", 0.8333, 0.5, 0.4383], ["Ga", 0.0, 0.8333, 0.4383], ["Ga", 1.0, 0.3333, 0.4383], ["N", 0.0, 0.5, 0.4244], ["N", 0.1667, 0.8333, 0.4244], ["N", 0.0, 0.0, 0.4244], ["N", 0.1667, 0.3333, 0.4244], ["N", 0.3333, 0.6667, 0.4244], ["N", 0.3333, 0.1667, 0.4244], ["N", 0.5, 0.5, 0.4244], ["N", 0.6667, 0.8333, 0.4244], ["N", 0.5, 0.0, 0.4244], ["N", 0.6667, 0.3333, 0.4244], ["N", 0.8333, 0.6667, 0.4244], ["N", 0.8333, 0.1667, 0.4244], ["Ga", 0.0, 0.5, 0.3821], ["Ga", 0.1667, 0.8333, 0.3821], ["Ga", 0.0, 0.0, 0.3821], ["Ga", 0.1667, 0.3333, 0.3821], ["Ga", 0.3333, 0.6667, 0.3821], ["Ga", 0.3333, 0.1667, 0.3821], ["Ga", 0.5, 0.5, 0.3821], ["Ga", 0.6667, 0.8333, 0.3821], ["Ga", 0.5, 0.0, 0.3821], ["Ga", 0.6667, 0.3333, 0.3821], ["Ga", 0.8333, 0.6667, 0.3821], ["Ga", 0.8333, 0.1667, 0.3821], ["N", 0.1667, 0.6667, 0.3683], ["N", 0.3333, 1.0, 0.3683], ["N", 0.1667, 0.1667, 0.3683], ["N", 0.3333, 0.5, 0.3683], ["N", 0.5, 0.8333, 0.3683], ["N", 0.5, 0.3333, 0.3683], ["N", 0.6667, 0.6667, 0.3683], ["N", 0.8333, 1.0, 0.3683], ["N", 0.6667, 0.1667, 0.3683], ["N", 0.8333, 0.5, 0.3683], ["N", 0.0, 0.8333, 0.3683], ["N", 1.0, 0.3333, 0.3683], ["H", 0.3333, 1.0, 0.3462], ["H", 0.1667, 0.1667, 0.3462], ["H", 0.3333, 0.5, 0.3462], ["H", 0.5, 0.8333, 0.3462], ["H", 0.6667, 0.6667, 0.3462], ["H", 0.6667, 0.1667, 0.3462], ["H", 0.8333, 0.5, 0.3462], ["H", 0.0, 0.8333, 0.3462], ["H", 1.0, 0.3333, 0.3462], ["Ga", 0.0026, 0.5032, 0.0008], ["Ga", 0.1676, 0.833, 0.0009], ["Ga", 0.0056, 0.0048, 0.9991], ["Ga", 0.1712, 0.3436, 0.9991], ["Ga", 0.3341, 0.6731, 0.0009], ["Ga", 0.338, 0.1674, 0.9989], ["Ga", 0.5008, 0.5008, 0.9996], ["Ga", 0.662, 0.8289, 0.9978], ["Ga", 0.5036, 0.0007, 0.0008], ["Ga", 0.6685, 0.3359, 0.0013], ["Ga", 0.8356, 0.6687, 0.0019], ["Ga", 0.8377, 0.1699, 0.9994], ["N", 0.1667, 0.669, 0.0154], ["N", 0.3357, 0.0002, 0.0138], ["N", 0.1728, 0.1752, 0.0124], ["N", 0.3378, 0.5071, 0.014], ["N", 0.5033, 0.8361, 0.0144], ["N", 0.4994, 0.3339, 0.0138], ["N", 0.6678, 0.6677, 0.0136], ["N", 0.8331, 0.9977, 0.0114], ["N", 0.6704, 0.1681, 0.0139], ["N", 0.8346, 0.5001, 0.0146], ["N", 0.0028, 0.8384, 0.0144], ["N", 0.0023, 0.3362, 0.0141], ["Ga", 0.1668, 0.667, 0.0568], ["Ga", 0.3337, 0.0001, 0.0561], ["Ga", 0.1679, 0.1683, 0.0554], ["Ga", 0.334, 0.5009, 0.056], ["Ga", 0.5007, 0.8336, 0.0562], ["Ga", 0.4994, 0.3333, 0.056], ["Ga", 0.6664, 0.667, 0.0559], ["Ga", 0.833, 0.9991, 0.055], ["Ga", 0.6675, 0.1667, 0.0561], ["Ga", 0.8338, 0.4998, 0.0565], ["Ga", 0.0007, 0.8344, 0.0563], ["Ga", 0.0006, 0.3338, 0.056], ["N", 0.0, 0.5, 0.07], ["N", 0.1667, 0.8333, 0.07], ["N", 0.0, 0.0, 0.07], ["N", 0.1667, 0.3333, 0.07], ["N", 0.3333, 0.6667, 0.07], ["N", 0.3333, 0.1667, 0.07], ["N", 0.5, 0.5, 0.07], ["N", 0.6667, 0.8333, 0.07], ["N", 0.5, 0.0, 0.07], ["N", 0.6667, 0.3333, 0.07], ["N", 0.8333, 0.6667, 0.07], ["N", 0.8333, 0.1667, 0.07], ["Ga", 0.0, 0.5, 0.1123], ["Ga", 0.1667, 0.8333, 0.1123], ["Ga", 0.0, 0.0, 0.1123], ["Ga", 0.1667, 0.3333, 0.1123], ["Ga", 0.3333, 0.6667, 0.1123], ["Ga", 0.3333, 0.1667, 0.1123], ["Ga", 0.5, 0.5, 0.1123], ["Ga", 0.6667, 0.8333, 0.1123], ["Ga", 0.5, 0.0, 0.1123], ["Ga", 0.6667, 0.3333, 0.1123], ["Ga", 0.8333, 0.6667, 0.1123], ["Ga", 0.8333, 0.1667, 0.1123], ["N", 0.1667, 0.6667, 0.1262], ["N", 0.3333, 1.0, 0.1262], ["N", 0.1667, 0.1667, 0.1262], ["N", 0.3333, 0.5, 0.1262], ["N", 0.5, 0.8333, 0.1262], ["N", 0.5, 0.3333, 0.1262], ["N", 0.6667, 0.6667, 0.1262], ["N", 0.8333, 1.0, 0.1262], ["N", 0.6667, 0.1667, 0.1262], ["N", 0.8333, 0.5, 0.1262], ["N", 0.0, 0.8333, 0.1262], ["N", 1.0, 0.3333, 0.1262], ["Ga", 0.1667, 0.6667, 0.1685], ["Ga", 0.3333, 1.0, 0.1685], ["Ga", 0.1667, 0.1667, 0.1685], ["Ga", 0.3333, 0.5, 0.1685], ["Ga", 0.5, 0.8333, 0.1685], ["Ga", 0.5, 0.3333, 0.1685], ["Ga", 0.6667, 0.6667, 0.1685], ["Ga", 0.8333, 1.0, 0.1685], ["Ga", 0.6667, 0.1667, 0.1685], ["Ga", 0.8333, 0.5, 0.1685], ["Ga", 0.0, 0.8333, 0.1685], ["Ga", 1.0, 0.3333, 0.1685], ["N", 0.0, 0.5, 0.1823], ["N", 0.1667, 0.8333, 0.1823], ["N", 0.0, 0.0, 0.1823], ["N", 0.1667, 0.3333, 0.1823], ["N", 0.3333, 0.6667, 0.1823], ["N", 0.3333, 0.1667, 0.1823], ["N", 0.5, 0.5, 0.1823], ["N", 0.6667, 0.8333, 0.1823], ["N", 0.5, 0.0, 0.1823], ["N", 0.6667, 0.3333, 0.1823], ["N", 0.8333, 0.6667, 0.1823], ["N", 0.8333, 0.1667, 0.1823], ["Ga", 0.0, 0.5, 0.2247], ["Ga", 0.1667, 0.8333, 0.2247], ["Ga", 0.0, 0.0, 0.2247], ["Ga", 0.1667, 0.3333, 0.2247], ["Ga", 0.3333, 0.6667, 0.2247], ["Ga", 0.3333, 0.1667, 0.2247], ["Ga", 0.5, 0.5, 0.2247], ["Ga", 0.6667, 0.8333, 0.2247], ["Ga", 0.5, 0.0, 0.2247], ["Ga", 0.6667, 0.3333, 0.2247], ["Ga", 0.8333, 0.6667, 0.2247], ["Ga", 0.8333, 0.1667, 0.2247], ["N", 0.1667, 0.6667, 0.2385], ["N", 0.3333, 1.0, 0.2385], ["N", 0.1667, 0.1667, 0.2385], ["N", 0.3333, 0.5, 0.2385], ["N", 0.5, 0.8333, 0.2385], ["N", 0.5, 0.3333, 0.2385], ["N", 0.6667, 0.6667, 0.2385], ["N", 0.8333, 1.0, 0.2385], ["N", 0.6667, 0.1667, 0.2385], ["N", 0.8333, 0.5, 0.2385], ["N", 0.0, 0.8333, 0.2385], ["N", 1.0, 0.3333, 0.2385], ["H", 0.3333, 1.0, 0.2606], ["H", 0.1667, 0.1667, 0.2606], ["H", 0.3333, 0.5, 0.2606], ["H", 0.5, 0.8333, 0.2606], ["H", 0.6667, 0.6667, 0.2606], ["H", 0.6667, 0.1667, 0.2606], ["H", 0.8333, 0.5, 0.2606], ["H", 0.0, 0.8333, 0.2606], ["H", 1.0, 0.3333, 0.2606], ["O", 0.8441, 0.3331, 0.8725], ["O", 0.0143, 0.5026, 0.6447], ["Ti", 0.2541, 0.7588, 0.8786], ["O", 0.3828, 0.1725, 0.8484], ["O", 0.9192, 0.8123, 0.816], ["Ti", 0.4578, 0.7632, 0.6711], ["Ti", 0.3874, 0.761, 0.7837], ["O", 0.2309, 0.89, 0.8627], ["O", 0.539, 0.4456, 0.6794], ["O", 0.1408, 0.0737, 0.749], ["Ti", 0.5457, 0.1734, 0.9404], ["O", 0.4255, 0.6414, 0.8011], ["O", 0.8828, 0.6146, 0.8605], ["O", 0.2683, 0.9748, 0.6945], ["Ti", 0.3535, 0.4315, 0.6786], ["Ti", 0.4595, 0.8444, 0.9342], ["Al", 0.8625, 0.6334, 0.8232], ["Ti", 0.8451, 0.4282, 0.6738], ["O", 0.245, 0.0442, 0.802], ["O", 0.3194, 0.7022, 0.642], ["O", 0.0596, 0.8284, 0.7677], ["O", 0.928, 0.0911, 0.9077], ["O", 0.7056, 0.1948, 0.9166], ["O", 0.0305, 0.3983, 0.9137], ["O", 0.4562, 0.6205, 0.6911], ["O", 0.266, 0.363, 0.7645], ["Ti", 0.4097, 0.0688, 0.7872], ["O", 0.9072, 0.3221, 0.6959], ["Ti", 0.3563, 0.069, 0.8778], ["O", 0.7395, 0.6956, 0.7011], ["O", 0.4031, 0.4008, 0.8247], ["O", 0.5799, 0.408, 0.7487], ["Ti", 0.0315, 0.2639, 0.6746], ["O", 0.7776, 0.3069, 0.7603], ["Ti", 0.1824, 0.9167, 0.7327], ["O", 0.1459, 0.8234, 0.6447], ["O", 0.8539, 0.8416, 0.872], ["O", 0.0581, 0.0305, 0.9602], ["O", 0.6225, 0.7968, 0.6488], ["O", 0.4674, 0.9428, 0.795], ["O", 0.344, 0.3028, 0.7095], ["Ti", 0.1252, 0.0118, 0.6714], ["O", 0.7177, 0.9432, 0.8425], ["Ti", 0.0057, 0.9992, 0.8908], ["Ti", 0.8796, 0.6701, 0.7132], ["Ti", 0.1776, 0.9995, 0.9416], ["O", 0.3788, 0.6279, 0.9203], ["O", 0.1945, 0.4219, 0.7048], ["O", 0.2039, 0.6931, 0.7926], ["O", 0.6332, 0.3691, 0.8603], ["Ti", 0.8304, 0.6852, 0.8922], ["O", 0.187, 0.4107, 0.9615], ["O", 0.1623, 0.7387, 0.7358], ["O", 0.409, 0.7762, 0.8601], ["Ti", 0.1777, 0.2473, 0.7351], ["O", 0.2618, 0.6933, 0.6909], ["O", 0.8648, 0.5907, 0.751], ["O", 0.4814, 0.0239, 0.6449], ["Ti", 0.7123, 0.4253, 0.7728], ["O", 0.6582, 0.6264, 0.9067], ["O", 0.4945, 0.2072, 0.9047], ["O", 0.5529, 0.0745, 0.8664], ["O", 0.9872, 0.8219, 0.9148], ["Ti", 0.9197, 0.3255, 0.7379], ["Ti", 0.138, 0.6756, 0.6616], ["Al", 0.6591, 0.2484, 0.8818], ["Ti", 0.0731, 0.9793, 0.7871], ["O", 0.9938, 0.2177, 0.7414], ["O", 0.957, 0.5667, 0.8031], ["O", 0.5513, 0.2501, 0.796], ["O", 0.2024, 0.0648, 0.9027], ["O", 0.9623, 0.0468, 0.8001], ["O", 0.0184, 0.8587, 0.7077], ["O", 0.3171, 0.7132, 0.9625], ["Ti", 0.2258, 0.6009, 0.7253], ["O", 0.4606, 0.5253, 0.6429], ["O", 0.1341, 0.655, 0.9104], ["O", 0.0597, 0.4983, 0.7494], ["O", 0.5215, 0.005, 0.9598], ["O", 0.607, 0.7892, 0.9587], ["O", 0.3495, 0.1288, 0.9587], ["Ti", 0.5431, 0.3478, 0.7112], ["O", 0.3602, 0.0292, 0.7501], ["O", 0.3777, 0.695, 0.7462], ["O", 0.1138, 0.5937, 0.8563], ["O", 0.0789, 0.1416, 0.6904], ["Ti", 0.5808, 0.9224, 0.8677], ["O", 0.5965, 0.8851, 0.906], ["Ti", 0.4504, 0.0332, 0.6824], ["O", 0.9845, 0.6217, 0.6866], ["Ti", 0.884, 0.9498, 0.8338], ["O", 0.9903, 0.9558, 0.6459], ["O", 0.5107, 0.9139, 0.6937], ["O", 0.871, 0.1912, 0.9604], ["Ti", 0.1893, 0.5401, 0.9388], ["O", 0.1914, 0.3568, 0.6499], ["Ti", 0.8843, 0.2174, 0.923], ["Ti", 0.5439, 0.6341, 0.9343], ["O", 0.9086, 0.1846, 0.6462], ["O", 0.4982, 0.5002, 0.9599], ["O", 0.0328, 0.5459, 0.9615], ["Ti", 0.968, 0.4993, 0.8852], ["O", 0.6972, 0.5092, 0.8077], ["O", 0.3634, 0.8982, 0.9106], ["O", 0.7232, 0.3395, 0.646], ["O", 0.7731, 0.635, 0.6441], ["Al", 0.0442, 0.6547, 0.7677], ["Ti", 0.9903, 0.6704, 0.9411], ["Ti", 0.5294, 0.3419, 0.8299], ["O", 0.6439, 0.3185, 0.9619], ["Al", 0.102, 0.5589, 0.8189], ["O", 0.0388, 0.0721, 0.8556], ["Ti", 0.645, 0.6396, 0.6662], ["Ti", 0.3068, 0.4492, 0.8011], ["O", 0.5515, 0.1963, 0.7011], ["O", 0.1502, 0.8369, 0.9602], ["O", 0.2747, 0.1326, 0.649], ["O", 0.8571, 0.6635, 0.963], ["O", 0.1464, 0.4309, 0.8138], ["O", 0.8663, 0.5449, 0.9122], ["O", 0.7492, 0.4596, 0.7022]]}, "structure_after_r2scan": {"lattice_angstrom": [[9.567, 5.524, 0.0], [-9.567, 5.524, 0.0], [0.0, 0.0, 46.24]], "sites_fractional": [["Ga", 0.9973, 0.4971, 0.6044], ["Ga", 0.1624, 0.8333, 0.6049], ["Ga", 0.9959, 0.9952, 0.6072], ["Ga", 0.168, 0.335, 0.6082], ["Ga", 0.3301, 0.6648, 0.6038], ["Ga", 0.3252, 0.161, 0.6098], ["Ga", 0.4945, 0.4988, 0.6052], ["Ga", 0.6604, 0.8292, 0.6075], ["Ga", 0.4956, 0.9969, 0.6072], ["Ga", 0.67, 0.3327, 0.6083], ["Ga", 0.8269, 0.6643, 0.606], ["Ga", 0.8393, 0.1668, 0.609], ["N", 0.1625, 0.6662, 0.5915], ["N", 0.3313, 0.0006, 0.5932], ["N", 0.1629, 0.1658, 0.5941], ["N", 0.3275, 0.4971, 0.5914], ["N", 0.4986, 0.8335, 0.5924], ["N", 0.4976, 0.3284, 0.5955], ["N", 0.6616, 0.6659, 0.5919], ["N", 0.829, 0.996, 0.5943], ["N", 0.6682, 0.1634, 0.5948], ["N", 0.831, 0.4994, 0.5925], ["N", 0.9944, 0.8296, 0.5921], ["N", 0.001, 0.3319, 0.5929], ["Ga", 0.166, 0.6668, 0.5499], ["Ga", 0.3336, 0.0008, 0.5509], ["Ga", 0.1665, 0.1669, 0.5515], ["Ga", 0.3319, 0.499, 0.5499], ["Ga", 0.5007, 0.834, 0.5505], ["Ga", 0.4996, 0.3318, 0.5518], ["Ga", 0.6662, 0.6673, 0.5503], ["Ga", 0.8326, 0.9995, 0.5515], ["Ga", 0.6675, 0.1662, 0.5517], ["Ga", 0.8328, 0.5002, 0.5505], ["Ga", 0.9989, 0.8328, 0.5504], ["Ga", 0.0006, 0.3326, 0.5508], ["N", 0.0, 0.5, 0.5368], ["N", 0.1667, 0.8333, 0.5368], ["N", 0.0, 0.0, 0.5368], ["N", 0.1667, 0.3333, 0.5368], ["N", 0.3333, 0.6667, 0.5368], ["N", 0.3333, 0.1667, 0.5368], ["N", 0.5, 0.5, 0.5368], ["N", 0.6667, 0.8333, 0.5368], ["N", 0.5, 0.0, 0.5368], ["N", 0.6667, 0.3333, 0.5368], ["N", 0.8333, 0.6667, 0.5368], ["N", 0.8333, 0.1667, 0.5368], ["Ga", 0.0, 0.5, 0.4944], ["Ga", 0.1667, 0.8333, 0.4944], ["Ga", 0.0, 0.0, 0.4944], ["Ga", 0.1667, 0.3333, 0.4944], ["Ga", 0.3333, 0.6667, 0.4944], ["Ga", 0.3333, 0.1667, 0.4944], ["Ga", 0.5, 0.5, 0.4944], ["Ga", 0.6667, 0.8333, 0.4944], ["Ga", 0.5, 0.0, 0.4944], ["Ga", 0.6667, 0.3333, 0.4944], ["Ga", 0.8333, 0.6667, 0.4944], ["Ga", 0.8333, 0.1667, 0.4944], ["N", 0.1667, 0.6667, 0.4806], ["N", 0.3333, 1.0, 0.4806], ["N", 0.1667, 0.1667, 0.4806], ["N", 0.3333, 0.5, 0.4806], ["N", 0.5, 0.8333, 0.4806], ["N", 0.5, 0.3333, 0.4806], ["N", 0.6667, 0.6667, 0.4806], ["N", 0.8333, 1.0, 0.4806], ["N", 0.6667, 0.1667, 0.4806], ["N", 0.8333, 0.5, 0.4806], ["N", 0.0, 0.8333, 0.4806], ["N", 1.0, 0.3333, 0.4806], ["Ga", 0.1667, 0.6667, 0.4383], ["Ga", 0.3333, 1.0, 0.4383], ["Ga", 0.1667, 0.1667, 0.4383], ["Ga", 0.3333, 0.5, 0.4383], ["Ga", 0.5, 0.8333, 0.4383], ["Ga", 0.5, 0.3333, 0.4383], ["Ga", 0.6667, 0.6667, 0.4383], ["Ga", 0.8333, 1.0, 0.4383], ["Ga", 0.6667, 0.1667, 0.4383], ["Ga", 0.8333, 0.5, 0.4383], ["Ga", 0.0, 0.8333, 0.4383], ["Ga", 1.0, 0.3333, 0.4383], ["N", 0.0, 0.5, 0.4244], ["N", 0.1667, 0.8333, 0.4244], ["N", 0.0, 0.0, 0.4244], ["N", 0.1667, 0.3333, 0.4244], ["N", 0.3333, 0.6667, 0.4244], ["N", 0.3333, 0.1667, 0.4244], ["N", 0.5, 0.5, 0.4244], ["N", 0.6667, 0.8333, 0.4244], ["N", 0.5, 0.0, 0.4244], ["N", 0.6667, 0.3333, 0.4244], ["N", 0.8333, 0.6667, 0.4244], ["N", 0.8333, 0.1667, 0.4244], ["Ga", 0.0, 0.5, 0.3821], ["Ga", 0.1667, 0.8333, 0.3821], ["Ga", 0.0, 0.0, 0.3821], ["Ga", 0.1667, 0.3333, 0.3821], ["Ga", 0.3333, 0.6667, 0.3821], ["Ga", 0.3333, 0.1667, 0.3821], ["Ga", 0.5, 0.5, 0.3821], ["Ga", 0.6667, 0.8333, 0.3821], ["Ga", 0.5, 0.0, 0.3821], ["Ga", 0.6667, 0.3333, 0.3821], ["Ga", 0.8333, 0.6667, 0.3821], ["Ga", 0.8333, 0.1667, 0.3821], ["N", 0.1667, 0.6667, 0.3683], ["N", 0.3333, 1.0, 0.3683], ["N", 0.1667, 0.1667, 0.3683], ["N", 0.3333, 0.5, 0.3683], ["N", 0.5, 0.8333, 0.3683], ["N", 0.5, 0.3333, 0.3683], ["N", 0.6667, 0.6667, 0.3683], ["N", 0.8333, 1.0, 0.3683], ["N", 0.6667, 0.1667, 0.3683], ["N", 0.8333, 0.5, 0.3683], ["N", 0.0, 0.8333, 0.3683], ["N", 1.0, 0.3333, 0.3683], ["H", 0.3333, 1.0, 0.3462], ["H", 0.1667, 0.1667, 0.3462], ["H", 0.3333, 0.5, 0.3462], ["H", 0.5, 0.8333, 0.3462], ["H", 0.6667, 0.6667, 0.3462], ["H", 0.6667, 0.1667, 0.3462], ["H", 0.8333, 0.5, 0.3462], ["H", 0.0, 0.8333, 0.3462], ["H", 1.0, 0.3333, 0.3462], ["Ga", 0.0039, 0.5031, 0.0007], ["Ga", 0.1684, 0.8329, 0.0007], ["Ga", 0.0065, 0.0043, 0.9991], ["Ga", 0.1721, 0.3431, 0.999], ["Ga", 0.3346, 0.6729, 0.0008], ["Ga", 0.3389, 0.167, 0.999], ["Ga", 0.5016, 0.5005, 0.9997], ["Ga", 0.6627, 0.8281, 0.9978], ["Ga", 0.5046, 0.0003, 0.0007], ["Ga", 0.6691, 0.3352, 0.0013], ["Ga", 0.8369, 0.6681, 0.0017], ["Ga", 0.8389, 0.17, 0.9994], ["N", 0.1676, 0.6692, 0.0153], ["N", 0.3366, 0.9999, 0.0138], ["N", 0.1738, 0.1748, 0.0124], ["N", 0.3387, 0.5071, 0.0139], ["N", 0.5041, 0.8358, 0.0143], ["N", 0.5005, 0.3336, 0.0138], ["N", 0.6689, 0.6674, 0.0135], ["N", 0.834, 0.9976, 0.0114], ["N", 0.6712, 0.1676, 0.0139], ["N", 0.8357, 0.4995, 0.0144], ["N", 0.0038, 0.8381, 0.0144], ["N", 0.0036, 0.3363, 0.014], ["Ga", 0.1668, 0.6671, 0.0567], ["Ga", 0.3337, 0.9999, 0.056], ["Ga", 0.1681, 0.1684, 0.0553], ["Ga", 0.334, 0.5009, 0.0559], ["Ga", 0.5007, 0.8336, 0.0562], ["Ga", 0.4995, 0.3333, 0.056], ["Ga", 0.6666, 0.667, 0.0558], ["Ga", 0.833, 0.999, 0.055], ["Ga", 0.6675, 0.1666, 0.0561], ["Ga", 0.8339, 0.4998, 0.0564], ["Ga", 0.0008, 0.8344, 0.0562], ["Ga", 0.0007, 0.3339, 0.056], ["N", 0.0, 0.5, 0.07], ["N", 0.1667, 0.8333, 0.07], ["N", 0.0, 0.0, 0.07], ["N", 0.1667, 0.3333, 0.07], ["N", 0.3333, 0.6667, 0.07], ["N", 0.3333, 0.1667, 0.07], ["N", 0.5, 0.5, 0.07], ["N", 0.6667, 0.8333, 0.07], ["N", 0.5, 0.0, 0.07], ["N", 0.6667, 0.3333, 0.07], ["N", 0.8333, 0.6667, 0.07], ["N", 0.8333, 0.1667, 0.07], ["Ga", 0.0, 0.5, 0.1123], ["Ga", 0.1667, 0.8333, 0.1123], ["Ga", 0.0, 0.0, 0.1123], ["Ga", 0.1667, 0.3333, 0.1123], ["Ga", 0.3333, 0.6667, 0.1123], ["Ga", 0.3333, 0.1667, 0.1123], ["Ga", 0.5, 0.5, 0.1123], ["Ga", 0.6667, 0.8333, 0.1123], ["Ga", 0.5, 0.0, 0.1123], ["Ga", 0.6667, 0.3333, 0.1123], ["Ga", 0.8333, 0.6667, 0.1123], ["Ga", 0.8333, 0.1667, 0.1123], ["N", 0.1667, 0.6667, 0.1262], ["N", 0.3333, 1.0, 0.1262], ["N", 0.1667, 0.1667, 0.1262], ["N", 0.3333, 0.5, 0.1262], ["N", 0.5, 0.8333, 0.1262], ["N", 0.5, 0.3333, 0.1262], ["N", 0.6667, 0.6667, 0.1262], ["N", 0.8333, 1.0, 0.1262], ["N", 0.6667, 0.1667, 0.1262], ["N", 0.8333, 0.5, 0.1262], ["N", 0.0, 0.8333, 0.1262], ["N", 1.0, 0.3333, 0.1262], ["Ga", 0.1667, 0.6667, 0.1685], ["Ga", 0.3333, 1.0, 0.1685], ["Ga", 0.1667, 0.1667, 0.1685], ["Ga", 0.3333, 0.5, 0.1685], ["Ga", 0.5, 0.8333, 0.1685], ["Ga", 0.5, 0.3333, 0.1685], ["Ga", 0.6667, 0.6667, 0.1685], ["Ga", 0.8333, 1.0, 0.1685], ["Ga", 0.6667, 0.1667, 0.1685], ["Ga", 0.8333, 0.5, 0.1685], ["Ga", 0.0, 0.8333, 0.1685], ["Ga", 1.0, 0.3333, 0.1685], ["N", 0.0, 0.5, 0.1823], ["N", 0.1667, 0.8333, 0.1823], ["N", 0.0, 0.0, 0.1823], ["N", 0.1667, 0.3333, 0.1823], ["N", 0.3333, 0.6667, 0.1823], ["N", 0.3333, 0.1667, 0.1823], ["N", 0.5, 0.5, 0.1823], ["N", 0.6667, 0.8333, 0.1823], ["N", 0.5, 0.0, 0.1823], ["N", 0.6667, 0.3333, 0.1823], ["N", 0.8333, 0.6667, 0.1823], ["N", 0.8333, 0.1667, 0.1823], ["Ga", 0.0, 0.5, 0.2247], ["Ga", 0.1667, 0.8333, 0.2247], ["Ga", 0.0, 0.0, 0.2247], ["Ga", 0.1667, 0.3333, 0.2247], ["Ga", 0.3333, 0.6667, 0.2247], ["Ga", 0.3333, 0.1667, 0.2247], ["Ga", 0.5, 0.5, 0.2247], ["Ga", 0.6667, 0.8333, 0.2247], ["Ga", 0.5, 0.0, 0.2247], ["Ga", 0.6667, 0.3333, 0.2247], ["Ga", 0.8333, 0.6667, 0.2247], ["Ga", 0.8333, 0.1667, 0.2247], ["N", 0.1667, 0.6667, 0.2385], ["N", 0.3333, 1.0, 0.2385], ["N", 0.1667, 0.1667, 0.2385], ["N", 0.3333, 0.5, 0.2385], ["N", 0.5, 0.8333, 0.2385], ["N", 0.5, 0.3333, 0.2385], ["N", 0.6667, 0.6667, 0.2385], ["N", 0.8333, 1.0, 0.2385], ["N", 0.6667, 0.1667, 0.2385], ["N", 0.8333, 0.5, 0.2385], ["N", 0.0, 0.8333, 0.2385], ["N", 1.0, 0.3333, 0.2385], ["H", 0.3333, 1.0, 0.2606], ["H", 0.1667, 0.1667, 0.2606], ["H", 0.3333, 0.5, 0.2606], ["H", 0.5, 0.8333, 0.2606], ["H", 0.6667, 0.6667, 0.2606], ["H", 0.6667, 0.1667, 0.2606], ["H", 0.8333, 0.5, 0.2606], ["H", 0.0, 0.8333, 0.2606], ["H", 1.0, 0.3333, 0.2606], ["O", 0.847, 0.3282, 0.8728], ["O", 0.0119, 0.5, 0.6448], ["Ti", 0.2577, 0.7561, 0.8783], ["O", 0.3879, 0.1721, 0.8483], ["O", 0.9316, 0.8132, 0.8168], ["Ti", 0.4674, 0.7888, 0.6696], ["Ti", 0.3957, 0.7601, 0.7822], ["O", 0.2334, 0.8874, 0.8627], ["O", 0.5447, 0.463, 0.6815], ["O", 0.1458, 0.0703, 0.7499], ["Ti", 0.5482, 0.1703, 0.9404], ["O", 0.4361, 0.6425, 0.7998], ["O", 0.8907, 0.6123, 0.8603], ["O", 0.2766, 0.9864, 0.696], ["Ti", 0.361, 0.449, 0.6779], ["Ti", 0.4625, 0.8408, 0.9341], ["Al", 0.8727, 0.6323, 0.823], ["Ti", 0.8472, 0.427, 0.674], ["O", 0.2482, 0.0328, 0.8028], ["O", 0.3129, 0.6835, 0.6427], ["O", 0.0579, 0.8232, 0.7672], ["O", 0.9286, 0.0862, 0.9088], ["O", 0.7064, 0.1911, 0.9167], ["O", 0.033, 0.3956, 0.9137], ["O", 0.4621, 0.639, 0.6891], ["O", 0.2765, 0.3584, 0.765], ["Ti", 0.415, 0.0653, 0.7874], ["O", 0.91, 0.3217, 0.6961], ["Ti", 0.3582, 0.0669, 0.8777], ["O", 0.7486, 0.7035, 0.7015], ["O", 0.4145, 0.4055, 0.8253], ["O", 0.5839, 0.403, 0.7487], ["Ti", 0.0378, 0.2665, 0.6744], ["O", 0.7873, 0.3071, 0.7607], ["Ti", 0.1859, 0.9203, 0.7333], ["O", 0.1472, 0.8225, 0.6451], ["O", 0.8578, 0.8392, 0.8718], ["O", 0.0593, 0.0272, 0.9603], ["O", 0.6288, 0.8068, 0.6483], ["O", 0.4749, 0.941, 0.7945], ["O", 0.3474, 0.3119, 0.7094], ["Ti", 0.1318, 0.0148, 0.6716], ["O", 0.722, 0.9445, 0.843], ["Ti", 0.0061, 0.9958, 0.8911], ["Ti", 0.8844, 0.6696, 0.7131], ["Ti", 0.1813, 0.9997, 0.9419], ["O", 0.3826, 0.6255, 0.9205], ["O", 0.199, 0.4386, 0.7019], ["O", 0.2133, 0.6928, 0.7921], ["O", 0.6383, 0.3687, 0.8609], ["Ti", 0.8341, 0.6811, 0.8919], ["O", 0.1888, 0.407, 0.9613], ["O", 0.1713, 0.7441, 0.7364], ["O", 0.4129, 0.7731, 0.8598], ["Ti", 0.1839, 0.2409, 0.7357], ["O", 0.2741, 0.7221, 0.6905], ["O", 0.8695, 0.5864, 0.7507], ["O", 0.4744, 0.9722, 0.6471], ["Ti", 0.718, 0.422, 0.7727], ["O", 0.6633, 0.6252, 0.907], ["O", 0.4949, 0.2025, 0.9046], ["O", 0.5547, 0.0722, 0.8663], ["O", 0.9876, 0.8161, 0.9144], ["Ti", 0.9292, 0.3288, 0.7377], ["Ti", 0.1431, 0.675, 0.6612], ["Al", 0.6615, 0.2449, 0.8819], ["Ti", 0.0736, 0.9676, 0.7893], ["O", 0.0064, 0.2232, 0.7412], ["O", 0.9678, 0.5674, 0.8029], ["O", 0.5558, 0.2479, 0.7965], ["O", 0.2021, 0.0599, 0.9028], ["O", 0.9659, 0.0425, 0.8003], ["O", 0.027, 0.8591, 0.707], ["O", 0.3187, 0.7104, 0.9623], ["Ti", 0.233, 0.6118, 0.7231], ["O", 0.4691, 0.5296, 0.6427], ["O", 0.1374, 0.6522, 0.9101], ["O", 0.0681, 0.5024, 0.7484], ["O", 0.5225, 0.0028, 0.9598], ["O", 0.608, 0.7866, 0.9587], ["O", 0.3517, 0.1284, 0.959], ["Ti", 0.5434, 0.352, 0.7108], ["O", 0.3682, 0.0323, 0.7503], ["O", 0.3829, 0.6924, 0.7449], ["O", 0.12, 0.59, 0.856], ["O", 0.088, 0.146, 0.6908], ["Ti", 0.5826, 0.9202, 0.868], ["O", 0.6005, 0.8828, 0.9061], ["Ti", 0.4533, 0.0327, 0.6835], ["O", 0.9918, 0.6163, 0.688], ["Ti", 0.8875, 0.9503, 0.8343], ["O", 0.998, 0.9637, 0.6461], ["O", 0.52, 0.9252, 0.6976], ["O", 0.8725, 0.1917, 0.9605], ["Ti", 0.1919, 0.5368, 0.9387], ["O", 0.1959, 0.3552, 0.6493], ["Ti", 0.8868, 0.2162, 0.9231], ["Ti", 0.5471, 0.6311, 0.9344], ["O", 0.9116, 0.1846, 0.6466], ["O", 0.5015, 0.4979, 0.96], ["O", 0.0358, 0.5441, 0.9614], ["Ti", 0.9714, 0.4965, 0.8847], ["O", 0.7075, 0.5087, 0.8076], ["O", 0.3671, 0.8952, 0.9104], ["O", 0.7212, 0.3383, 0.6464], ["O", 0.7783, 0.6441, 0.6446], ["Al", 0.0509, 0.6526, 0.7671], ["Ti", 0.992, 0.6678, 0.941], ["Ti", 0.5364, 0.3411, 0.8301], ["O", 0.6464, 0.3151, 0.962], ["Al", 0.1131, 0.5594, 0.8185], ["O", 0.0384, 0.0745, 0.8562], ["Ti", 0.6517, 0.6529, 0.6669], ["Ti", 0.3182, 0.4503, 0.8006], ["O", 0.5563, 0.2043, 0.6979], ["O", 0.1526, 0.8359, 0.9601], ["O", 0.286, 0.1286, 0.6491], ["O", 0.8594, 0.661, 0.963], ["O", 0.1582, 0.432, 0.8133], ["O", 0.8699, 0.5411, 0.912], ["O", 0.7521, 0.4644, 0.7018]]}, "definitions": "The barrier for holes is the channel's valence edge less the insulator's, and that for electrons is the insulator's conduction edge less the channel's. By our own rule, the glass's valence edge passes over one filled level for every 20 anions, which in oxides usually puts it 0.2 to 0.7 eV under the highest, and with nitrogen can put it further. Its conduction edge passes over up to as many empty levels that are spread over fewer than ten atoms.", "run_times": ["r²SCAN and HSE06 on the channel's crystal (4 atoms): 11 s on 16 vCPUs (Intel Xeon).", "melt, quench and vibrations of the glass with PET-MAD, 6 runs (106 atoms): 2,330 to 3,290 s each on 4 vCPUs (AMD EPYC).", "r²SCAN relaxation of the glass in the DFT code, 6 runs (106 atoms): 191 to 702 s each on 16 vCPUs (AMD EPYC, Intel Xeon).", "levels of the glass in the DFT code, once with HSE06 and twice with dielectric-dependent PBE0, 6 runs (106 atoms): 245 to 395 s each on 16 vCPUs (AMD EPYC).", "melt and quench of the insulator on the channel with PET-MAD, 10 runs (289 atoms): 728 to 3,036 s each on 16 vCPUs (AMD EPYC, Intel Xeon).", "r²SCAN relaxation of the stack in the DFT code, 10 runs (379 atoms): 353 to 737 s each on 16 vCPUs (AMD EPYC, Intel Xeon)."]}